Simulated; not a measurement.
{"title": "Selective deposition: MoO₂Cl₂ [dichlorodioxomolybdenum] on a layer of the inhibitor benzotriazole on bare Mo(110)", "layer": {"each_molecule_binds_by": "benzotriazole → C₆H₅N₃*", "molecules_in_the_full_cell": 3, "molecules_per_nm2": 2.0, "note": "The layer is taken as given here, whether or not it would form and last at a process's temperature."}, "notation": "A star marks what is bound to the surface, and an inhibitor's group is written as its formula in square brackets.", "series": [{"series": "Selective deposition: MoO₂Cl₂ [dichlorodioxomolybdenum] on a layer of benzotriazole on each surface", "what_changes": "the surface"}, {"series": "Selective deposition: each precursor on a layer of benzotriazole on bare Mo(110)", "what_changes": "the precursor"}, {"series": "Selective deposition: MoO₂Cl₂ [dichlorodioxomolybdenum] on a layer of each inhibitor on bare Mo(110)", "what_changes": "the inhibitor"}], "method": {"slab": "The slab was cut from the bulk crystal, with 4 atomic layers. The lowest 2 are held at the bulk's places. Its pattern was then repeated in a wider cell. Learned potentials proposed the layer's packing. For this record DFT relaxed all but the 44 held atoms of the slab's 130 (Mo₈₈C₁₈H₁₅N₉), in a periodic cell of 12.96 by 13.34 Å at 117° (1.54 nm²) that is 25 Å high. Those atoms and that height are the full layer's.", "dft": "Plane-wave PAW DFT, with a cutoff of 540 eV (around which the plane waves fade out), a 2×2 mesh of k-points shifted from Γ by 0.5 and 0.5 of a step, Gaussian smearing of 0.2 eV and a dipole correction. Each gas is one molecule in a box, at the same cutoff. Structures were converged on r²SCAN+rVV10's own forces, to 0.05 eV/Å, or at worst 0.1, unless a doubt says otherwise, by our optimiser, in which a learned potential only chooses the next point. Each energy is then a single point with a search for lower electronic states, magnetic ones included. The values in optB88-vdW and rev-vdW-DF2 are such single points on r²SCAN+rVV10's structures, and not those methods' own minima or saddles.", "search": "The structures were proposed by the potential PET-MAD (PET-MAD-S 1.6, learned from r²SCAN without spin), with D3(BJ) added. For binding, the whole precursor was dropped on the layer from up to 32 starts, and the lowest were briefly annealed with the layer. A reaction's own start counts as bound too, unless the potential's way in to it has a hump that would hinder it. A lower start behind such a hump is noted, or listed as a reaction if it binds by over 1.8 eV. Each search's energies count from the lowest, in DFT, of a few forms of the layer alone, among them any lower one that it had itself made. These reactions were searched, unless a note says otherwise: the sort that is fastest on the clean face and up to two others, at the roomiest places that the layer leaves, and the likeliest of a few sorts of attack on the inhibitor. For each, the precursor was lowered into the layer from up to 32 starts, held with its bonds half made, and annealed. The lowest structures were climbed to saddles, or scanned along those bonds. Where the top was low, the precursor was also drawn back out by stages, to look for a higher point on its way in. DFT then converged the best path's top and its products, but didn't follow the path between them. A saddle has a negative curvature in DFT along the reacting bonds, and may have soft unstable motions besides. Where none was reached, the top is a structure that springs held, without the springs' energy, which can lie above or below the true saddle. Where the way in has a top too, the values are for the one whose free energy at 500 K is estimated to be higher, and each rate takes whichever is higher by its own method and temperature. A second learned potential also annealed some of the best structures, and its structure is used where DFT found that clearly lower. A lower pose or path, or another reaction altogether, may exist.", "states": "All of these are r²SCAN+rVV10's, unless a key names another method. An atom's number is its place in the cell, and a bonded neighbour is any atom within about 1.3 times the sum of the covalent radii, which at a saddle can be a mere contact. Energies count from the surface before the step, with any arriving gas far away. The dipole is the whole cell's, and is positive where its positive end is on top. The room above a site is the mean distance to the inhibitors' nearest heavy atom from points 1.5, 3 and 4.5 Å above it, each counted up to 6 Å. Positions are those of the precursor and the atoms that hold it, with the vacuum along +z.", "rates": "Rates are by transition-state theory, from each named method's energies on r²SCAN+rVV10's structures, with a value for each temperature. The spread is the range of the methods' logarithms. rev-vdW-DF2 and optB88-vdW are close kin, so their agreement shows little. Gases are ideal, with their translation, rigid rotation, symmetry number and spin. Vibrations from the clean face are r²SCAN+rVV10's harmonic ones for the same sort of state without the inhibitor, so they leave out any entropy that crowding takes. Estimated vibrations come from a rule of ours, which turns a gas's rigid motions into soft vibrations and is fitted to calculated ones, so their prefactors are only typical ones. On 919 calculated states, most of them outside that fit, it misses the free energy's thermal part by 12% on average (about 13-fold in a rate at 280 °C), and by far more with bulky ligands, so it's shifted to match a like calculated state where there is one. Every site is taken to cover 0.2 nm², to match the calculated one, to ignore its neighbours and to trap each molecule that strikes it while it's empty. Desorption follows from that by detailed balance. “At once” marks a constant over kT/h, about 10¹³ s⁻¹, where this theory fails and no spread is given. A reaction's rate is how fast an unreacted site is converted for good, if that were its only reaction. A product can fall back until its by-product leaves, or until a further step uses it up, which is assumed to take a second. Only the time that a site spends unreacted is counted, so a rate can exceed that step's. A reaction with no barrier, whose product lies below the bound molecule, is taken straight from the gas, with no wait as that molecule, so its rate is an upper limit. The rate includes the wait for a molecule, so it can't exceed the collisions, and methods that all reach that limit may still differ on the barrier. Tunnelling, other conformers and a weakly bound molecule's free gliding are left out, so the spread isn't the whole error. These are single steps on an ideal face, and not rates of growth."}, "known_errors": ["This method's transition states missed our check against measurements: r²SCAN+rVV10 put 18 of 19, mostly of small molecules on silicon and metals, lower against the gas than experiments do, and was off by 0.38 eV on average (76% of their mean size, or 3.7 decades in a rate at 250 °C), and rev-vdW-DF2 by 0.30 eV (59%). A second check judged r²SCAN+rVV10's mean errors by pass marks that we fixed beforehand. Its measurements are mostly of small molecules, and its desorptions mostly of weakly bound ones, near 200 K. The 55 free-energy barriers to desorption from metals were 22% off, mostly too high, which passes, but is no better than guessing one value for all (rev-vdW-DF2 was 30% off, mostly too low, and misses). Without Au and Ag r²SCAN+rVV10's error is 32%, which would miss. The 31 on bare oxides and graphite were 18% off, which passes (rev-vdW-DF2 was 29% off, and misses). The 20 prefactors of desorption were 1.5 decades off, mostly too high, which only just passes, but is no better than guessing one value for all. The 16 free-energy barriers to a first reaction on metals were 26% off, mostly too low, which misses (rev-vdW-DF2 was 26% off, mostly too low, and misses). The 14 free-energy barriers to a layer's decomposition on metals were 51% off, mostly too high, which misses, and is no better than guessing one value for all (rev-vdW-DF2 was 50% off, and misses). The worst was four times too high, in a perfect layer that left its fragments no free site, and 3 more layers gave no value. The 10 chances that a precursor reacts at a collision were 4.2 decades off, too high in 8, which misses, and is no better than guessing one value for all (rev-vdW-DF2 was 4.0 decades off, too high in 8, and misses). About half of those references are our estimates from the dose that saturates a face, whereas the calculation is for its best site. The 12 chances that H₂ or CH₄ reacts at a collision with a metal were 1.6 decades off, too high in 12, which passes (rev-vdW-DF2 was 1.0 decades off, too high in 10, and passes). The 43 full layers' densities were 27% off, which misses. On metals the outcome was right for 42 of 43 molecules that react on heating, and 18 of 27 that leave whole, which misses. Another 5 of its slowest cases hadn't ended. No rate was checked for a precursor of Mo, Ru or Hf, on a native oxide, or for any precursor on a layer.", "The layer is one packing in a small periodic cell, on an ideal slab, and a missing molecule repeats in every cell. A real layer has a range of gaps, and boundaries and dirt, and can spread aside to make room. A co-reactant can also change it, as by hydrolysing a silane's remaining ligands. So these numbers don't say whether a real film grows. No barrier in a layer has been checked against a measurement.", "Forty cases on layers were searched again, from another seed and with twice the effort. In r²SCAN+rVV10, 76 bound states moved by 0.06 eV on average (5% of the binding), and three were lower by 0.2 to 0.9 eV. 126 reactions' tops moved by 0.15 eV (13% of their mean distance from the gas's level): 12 were lower by 0.2 to 1.3 eV, and 14 higher by 0.2 to 1.0. So the fastest rate at 250 °C moved over a hundredfold on 17 of 75 faces. Both searches share their potentials and their rules for sites, and can miss the same path.", "Outside the rates, energies are electronic ones, extrapolated to no smearing, with no zero-point, thermal or entropy terms and no spin–orbit coupling. They hold for this slab and coverage, and the slab's size wasn't varied for this case.", "These are calculated steps on ideal slabs, and no forecast of whether or where a film grows, even where the methods agree. A rule that we built on such steps called 22 of 50 published cases of selective deposition rightly (44%), where always saying “no selectivity” gets 25."], "on_the_full_layer": {"the_layer_alone": {"room_above_the_roomiest_site_Å": 2.4, "work_function_eV": 3.53, "dipole_e_Å": 1.11}, "binding": {"value": {"quantity": "adsorption energy of the whole precursor, which is negative where it binds", "eV": {"r²SCAN+rVV10": -3.21, "optB88-vdW": -2.85, "rev-vdW-DF2": -2.73}, "agreement": "The slab's 3 methods with dispersion agree on the sign, and span 0.48 eV, or 15% of r²SCAN+rVV10's value."}, "held_by": "bonding of its Mo to an inhibitor's N, bonding of its O to the face's Mo and bonding of its Mo to the face's Mo", "shortest_distances_Å": {"its O to the face's Mo": 2.09, "its Mo to an inhibitor's N": 2.09}, "height_of_its_Mo_above_the_undisturbed_layer's_highest_heavy_atom_Å": 0.7, "bader_charge_of_the_bound_molecule_e": -1.02}, "reactions": [{"sort": "scission of its Mo–Cl bond", "equation": "MoO₂Cl₂ → MoO₂Cl* + Cl*", "outcome": "The learned potential found no barrier to the change of bonds, and DFT didn't test that.", "doubts": ["Some of these results are doubtful; see the notes after them."], "values": [{"quantity": "reaction energy with all the products on the surface, from the layer and the gas apart", "eV": {"r²SCAN+rVV10": -2.95, "optB88-vdW": -2.38, "rev-vdW-DF2": -2.47}, "agreement": "The slab's 3 methods with dispersion agree on the sign, and span 0.57 eV, or 19% of r²SCAN+rVV10's value."}], "states": [{"state": "the products on the surface", "energy_eV": -2.95, "lengths_Å": {"Mo131–Cl134": 3.78, "Mo131–Mo74": 2.73, "Cl134–Mo85": 2.51}, "height_of_its_Mo_above_the_undisturbed_layer's_highest_heavy_atom_Å": 0.0, "bonded_neighbours_Å": {"Mo74": "O132 2.04, 11 Mo at 2.58 to 3.16", "Mo85": "Cl134 2.51, 11 Mo at 2.58 to 3.31, C119 2.61", "Mo131": "O133 1.69, O132 2.09, N95 2.10, N94 2.63, Cl135 2.37, Mo74 2.73, Mo70 3.04, Mo80 3.11, Mo85 3.28", "Cl134": "Mo86 2.42, Mo81 2.47, Mo85 2.51"}, "bader_charges_e": {"Mo74": 0.26, "Mo85": 0.29, "Mo131": 1.65, "Cl134": -0.61}, "work_function_eV": 4.24, "dipole_e_Å": 0.49}], "positions_Å": {"the products on the surface": "Mo70 3.45 5.96 12.67; Mo73 1.14 8.15 12.70; Mo74 0.72 5.38 12.56; Mo81 2.80 0.45 12.84; Mo85 0.49 2.82 12.77; Mo86 -0.08 0.01 12.76; Mo131 1.85 4.82 14.99; O132 1.75 6.58 13.86; O133 0.61 5.41 15.98; Cl134 1.13 1.14 14.52; Cl135 2.53 3.17 16.54"}, "notes_on_the_results": {"doubts": ["The search moved inhibitors by up to 1.7 Å across the face, and the energies include that. No barrier to those moves was calculated, so the layer may block more than this shows."]}}, {"sort": "the reaction of a pose as DFT relaxed it", "equation": "MoO₂Cl₂ → its products* (Mo–Cl parted)", "outcome": "A pose that the learned potential had reached from the gas, with springs keeping the precursor whole, reacted as DFT relaxed it. No barrier before that pose was searched for.", "values": [{"quantity": "reaction energy with all the products on the surface, from the layer and the gas apart", "eV": {"r²SCAN+rVV10": -1.65, "optB88-vdW": -1.51, "rev-vdW-DF2": -1.41}, "agreement": "The slab's 3 methods with dispersion agree on the sign, and span 0.24 eV, or 15% of r²SCAN+rVV10's value."}], "states": [{"state": "the products on the surface", "energy_eV": -1.65, "height_of_its_Mo_above_the_undisturbed_layer's_highest_heavy_atom_Å": 1.7, "bonded_neighbours_Å": {"Mo131": "O132 1.70, O133 1.71, N95 1.93, Cl134 2.31"}, "bader_charges_e": {"Mo131": 2.4}, "work_function_eV": 4.25, "dipole_e_Å": 0.49}]}], "not_searched": ["No further reaction was searched, since in the learned potential the precursor reacts freely with the face itself."], "rates": {"celsius": [250, 400, 550], "gas_pressure_Pa": 10, "log10_collisions_with_a_site_per_second": [4.2, 4.2, 4.1], "the_whole_molecule": {"vibrations": "estimated", "entropy_of_adsorption_J_per_mol_K_at_400_C_and_1_bar": -196, "desorption": {"log10_prefactor_per_second_at_400_C": 18.2, "arrhenius_activation_energy_eV_at_400_C": {"r²SCAN+rVV10": 3.1, "rev-vdW-DF2": 2.62, "optB88-vdW": 2.73}, "log10_rate_constant_per_second": {"r²SCAN+rVV10": [-11.7, -5.0, -0.8], "rev-vdW-DF2": [-7.1, -1.4, 2.1], "optB88-vdW": [-8.2, -2.3, 1.4], "spread": [4.6, 3.6, 2.9]}}, "log10_share_of_sites_taken_if_it_did_not_react": {"r²SCAN+rVV10": [0.0, 0.0, 0.0], "rev-vdW-DF2": [0.0, 0.0, 0.0], "optB88-vdW": [0.0, 0.0, 0.0], "spread": [0.0, 0.0, 0.0]}}, "reactions": [{"equation": "MoO₂Cl₂ → MoO₂Cl* + Cl*", "note": "No barrier was found on the path to its product. By r²SCAN+rVV10 at 250 °C its product mostly falls back, so its rate rests on the assumed further step, and would be higher if that is quicker.", "vibrations": "from the clean face and estimated", "log10_rate_of_first_reaching_its_product_per_site_per_second": {"r²SCAN+rVV10": [4.2, 4.2, 4.1], "rev-vdW-DF2": [4.2, 4.2, 4.1], "optB88-vdW": [4.2, 4.2, 4.1], "spread": [0.0, 0.0, 0.0]}, "log10_rate_per_site_per_second_if_it_were_the_only_reaction": {"r²SCAN+rVV10": [-2.5, -1.9, -1.6], "rev-vdW-DF2": [-2.5, -1.9, -1.6], "optB88-vdW": [-4.4, -3.5, -2.8], "spread": [1.9, 1.6, 1.2]}}, {"equation": "MoO₂Cl₂ → its products* (Mo–Cl parted)", "note": "No barrier was found on the path to its product. By r²SCAN+rVV10 at 250 °C its product mostly falls back, so its rate rests on the assumed further step, and would be higher if that is quicker.", "vibrations": "estimated", "log10_rate_per_site_per_second_if_it_were_the_only_reaction": {"r²SCAN+rVV10": [-15.1, -11.7, -9.6], "rev-vdW-DF2": [-12.7, -9.9, -8.1], "optB88-vdW": [-12.9, -10.0, -8.2], "spread": [2.4, 1.8, 1.5]}}]}}, "on_the_layer_with_one_molecule_missing": {"the_layer_alone": {"room_above_the_roomiest_site_Å": 5.0, "work_function_eV": 3.88, "dipole_e_Å": 0.82}, "binding": {"value": {"quantity": "adsorption energy of the whole precursor, which is negative where it binds", "eV": {"r²SCAN+rVV10": -4.98, "optB88-vdW": -4.47, "rev-vdW-DF2": -4.46}, "agreement": "The slab's 3 methods with dispersion agree on the sign, and span 0.52 eV, or 10% of r²SCAN+rVV10's value."}, "held_by": "bonding of its Mo to the face's Mo, bonding of its O to the face's Mo, bonding of its Cl to the face's Mo and hydrogen bonding of its O to an inhibitor's H", "shortest_distances_Å": {"its O to the face's Mo": 2.1, "its Mo to the face's Mo": 2.63}, "height_of_its_Mo_above_the_undisturbed_layer's_highest_heavy_atom_Å": -0.2, "bader_charge_of_the_bound_molecule_e": -1.85}, "reactions": [{"sort": "scission of its Mo–Cl bond", "equation": "MoO₂Cl₂ → MoO₂Cl* + Cl*", "outcome": "No barrier to the change of bonds was calculated, since in the learned potential this path's top lay over 0.4 eV under the gas, and the precursor didn't stay whole at its start.", "values": [{"quantity": "reaction energy with all the products on the surface, from the layer and the gas apart", "eV": {"r²SCAN+rVV10": -5.5, "optB88-vdW": -5.03, "rev-vdW-DF2": -5.03}, "agreement": "The slab's 3 methods with dispersion agree on the sign, and span 0.47 eV, or 9% of r²SCAN+rVV10's value."}], "states": [{"state": "the products on the surface", "energy_eV": -5.5, "lengths_Å": {"Mo117–Cl120": 3.14, "Cl120–Mo88": 2.59}, "height_of_its_Mo_above_the_undisturbed_layer's_highest_heavy_atom_Å": -0.3, "bonded_neighbours_Å": {"Mo88": "Cl120 2.59, 11 Mo at 2.65 to 3.34", "Mo117": "O118 1.84, O119 1.85, Cl121 2.45, Mo86 2.61, Mo88 2.68, Mo68 2.84, Mo85 3.03", "Cl120": "Mo79 2.58, Mo88 2.59, Mo84 2.61"}, "bader_charges_e": {"Mo88": 0.13, "Mo117": 1.3, "Cl120": -0.67}, "work_function_eV": 3.98, "dipole_e_Å": 0.72}], "positions_Å": {"the products on the surface": "Mo68 10.22 -0.45 12.83; Mo79 11.10 4.91 12.61; Mo84 8.30 4.34 12.76; Mo85 13.34 2.68 12.69; Mo86 13.08 -0.05 12.74; Mo88 10.64 2.22 12.55; Mo117 11.75 1.06 14.69; O118 13.11 -0.18 14.72; O119 10.29 -0.08 14.81; Cl120 10.02 3.68 14.61; Cl121 13.25 2.91 15.24"}}, {"sort": "the reaction of a pose as DFT relaxed it", "equation": "MoO₂Cl₂ → its products* (Mo–Cl parted)", "outcome": "A pose that the learned potential had reached from the gas, with springs keeping the precursor whole, reacted as DFT relaxed it. No barrier before that pose was searched for.", "values": [{"quantity": "reaction energy with all the products on the surface, from the layer and the gas apart", "eV": {"r²SCAN+rVV10": -5.4, "optB88-vdW": -4.96, "rev-vdW-DF2": -4.91}, "agreement": "The slab's 3 methods with dispersion agree on the sign, and span 0.49 eV, or 9% of r²SCAN+rVV10's value."}], "states": [{"state": "the products on the surface", "energy_eV": -5.4, "height_of_its_Mo_above_the_undisturbed_layer's_highest_heavy_atom_Å": -0.4, "bonded_neighbours_Å": {"Mo117": "O119 1.88, O118 1.94, Mo88 2.30, Mo71 2.91, Mo68 2.97, Mo84 3.44, Cl120 2.53, Cl121 2.77"}, "bader_charges_e": {"Mo117": 1.36}, "work_function_eV": 4.06, "dipole_e_Å": 0.66}]}], "not_searched": ["No further reaction was searched, since in the learned potential the precursor reacts freely with the face itself."], "note_on_the_rates": "The bound precursor hardly leaves at these temperatures, so its metal is taken up however slowly it then reacts.", "rates": {"celsius": [250, 400, 550], "gas_pressure_Pa": 10, "log10_collisions_with_a_site_per_second": [4.2, 4.2, 4.1], "the_whole_molecule": {"vibrations": "estimated", "entropy_of_adsorption_J_per_mol_K_at_400_C_and_1_bar": -196, "desorption": {"log10_prefactor_per_second_at_400_C": 18.2, "arrhenius_activation_energy_eV_at_400_C": {"r²SCAN+rVV10": 4.86, "rev-vdW-DF2": 4.35, "optB88-vdW": 4.35}, "log10_rate_constant_per_second": {"r²SCAN+rVV10": [-28.7, -18.2, -11.6], "rev-vdW-DF2": [-23.8, -14.4, -8.5], "optB88-vdW": [-23.8, -14.4, -8.5], "spread": [4.9, 3.8, 3.1]}}, "log10_share_of_sites_taken_if_it_did_not_react": {"r²SCAN+rVV10": [0.0, 0.0, 0.0], "rev-vdW-DF2": [0.0, 0.0, 0.0], "optB88-vdW": [0.0, 0.0, 0.0], "spread": [0.0, 0.0, 0.0]}}, "reactions": [{"equation": "MoO₂Cl₂ → MoO₂Cl* + Cl*", "note": "No barrier was found on the path to its product, so its rate is an upper limit.", "vibrations": "from the clean face and estimated", "log10_chance_that_a_colliding_molecule_reacts_before_it_leaves": {"r²SCAN+rVV10": [0.0, 0.0, 0.0], "rev-vdW-DF2": [0.0, 0.0, 0.0], "optB88-vdW": [0.0, 0.0, 0.0], "spread": [0.0, 0.0, 0.0]}, "log10_rate_per_site_per_second_if_it_were_the_only_reaction": {"r²SCAN+rVV10": [4.2, 4.2, 4.1], "rev-vdW-DF2": [4.2, 4.2, 4.1], "optB88-vdW": [4.2, 4.2, 4.1], "spread": [0.0, 0.0, 0.0]}}, {"equation": "MoO₂Cl₂ → its products* (Mo–Cl parted)", "note": "No barrier was found on the path to its product, so its rate is an upper limit.", "vibrations": "estimated", "log10_rate_per_site_per_second_if_it_were_the_only_reaction": {"r²SCAN+rVV10": [4.2, 4.2, 4.1], "rev-vdW-DF2": [4.2, 4.2, 4.1], "optB88-vdW": [4.2, 4.2, 4.1], "spread": [0.0, 0.0, 0.0]}}]}}, "run_times": ["annealing of the layer with the learned potential PET-MAD and D3(BJ), 2 runs (116 to 130 atoms): 257 to 279 s each on 16 vCPUs (AMD EPYC).", "search for the precursor's poses on the layer with the learned potential PET-MAD and D3(BJ), 2 runs (121 to 135 atoms): 620 to 631 s each on 16 vCPUs (AMD EPYC).", "search for the precursor's reaction in the layer with the learned potential PET-MAD and D3(BJ), 2 runs (121 to 135 atoms): 1,652 to 1,970 s each on 16 vCPUs (AMD EPYC).", "r²SCAN+rVV10 relaxation of a molecule in the DFT code, with the learned potential PET-MAD choosing the steps (5 atoms): 22 s on 8 vCPUs (AMD EPYC).", "r²SCAN+rVV10 single point of a molecule in the DFT code, with a search for lower electronic states (5 atoms): 33 s on 8 vCPUs (AMD EPYC).", "r²SCAN+rVV10 relaxation, with the learned potential PET-MAD choosing the steps, 11 runs (116 to 135 atoms): 55 to 815 s each on 16 vCPUs (AMD EPYC, Intel Xeon).", "anneals by molecular dynamics, and relaxations with a learned potential, and not DFT, 2 runs (121 to 135 atoms): 173 to 182 s each on one shared H100.", "r²SCAN+rVV10 single point, with a search for lower electronic states, 8 runs (116 to 135 atoms): 707 to 2,571 s each on 16 vCPUs (AMD EPYC, Intel Xeon).", "rev-vdW-DF2 single point, with a search for lower electronic states, 7 runs (116 to 135 atoms): 376 to 1,978 s each on 16 vCPUs (AMD EPYC, Intel Xeon).", "optB88-vdW single point, with a search for lower electronic states, 7 runs (116 to 135 atoms): 366 to 703 s each on 16 vCPUs (AMD EPYC, Intel Xeon).", "rev-vdW-DF2 single point of a molecule in the DFT code, with a search for lower electronic states (5 atoms): 16 s on 8 vCPUs (AMD EPYC).", "optB88-vdW single point of a molecule in the DFT code, with a search for lower electronic states (5 atoms): 15 s on 8 vCPUs (AMD EPYC).", "rev-vdW-DF2 single point, with a search for lower electronic states (135 atoms): 989 s on 32 vCPUs (Intel Xeon).", "optB88-vdW single point, with a search for lower electronic states (135 atoms): 1,232 s on 32 vCPUs (Intel Xeon)."]}